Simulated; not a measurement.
{"formula": "Sn3N4", "space_group": "Fd-3m", "property": "the band gap in LAK, TASK, mTASK or HLE17, semilocal stand-ins for a hybrid", "method": {"name": "a meta-GGA made for gaps, starting from the crystal as relaxed in r²SCAN", "program": "VASP 6.6.1", "settings": {"functional": "LAK"}, "run_in": "LAK", "in_general": "Each meta-GGA is self-consistent on the ground state's structure and magnetic order, without spin–orbit coupling. In our tests against measured gaps, mean errors for s–p semiconductors and wide-gap insulators were: TASK +0.1 and −0.5 eV, mTASK +0.4 and +0.5, LAK −0.2 and −2.4, HLE17 −0.3 and −1.7, and r²SCAN −0.6 and −2.5. All were low for oxides with empty d shells, and TASK averaged −0.7 in oxides and fluorides. VASP gives the levels, and our own scripts find the band edges. Any check in GPAW calls Libxc through a wrapper of our own for LAK and HLE17, and makes some of its PAW files afresh."}, "structure": {"origin_choice": 2, "cell": {"a": 9.037}, "sites": [["Sn", "8a", 0.125, 0.125, 0.125], ["Sn", "16d", 0.5, 0.5, 0.5], ["N", "32e", 0.259, 0.259, 0.259]], "relaxed_in": "r²SCAN", "starting_structure": "a calculated one from the Materials Project"}, "values": {"band_gap_in_LAK_in_eV": 1.35, "excess_of_the_least_direct_gap_over_the_band_gap_in_LAK_in_eV": 0}, "notes_on_the_results": {"notes": ["Band gap in LAK, by VASP, on the structure that r²SCAN gave: 1.35 eV, direct, at Γ.", "Band gap in r²SCAN itself, by our DFT code in the ground state: 0.92 eV, direct, at Γ."]}, "run_times": {"this_calculation": ["VASP, LAK ground state and band-edge search (14 atoms, 5×5×5 k-mesh): 3.6 min on 16 vCPUs (AMD EPYC)."]}}